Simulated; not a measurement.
{"formula": "CdO", "space_group": "P6_3/mmc", "property": "infrared spectrum", "method": {"name": "r²SCAN, from the harmonic vibrations at Γ and the Born charges", "program": "dft", "known_error": "In our tests of r²SCAN on 200 measured infrared and Raman lines of 41 crystals, half of the frequencies were within 1.6% and nine in ten within 7%, soft ones worst, but no intensity was compared with a measurement."}, "notes": ["Only a few kinds of bond are examined in naming a mode's motion, so it may also stretch others.", "The lines are at their harmonic, transverse frequencies. Stability away from Γ wasn't calculated. Intensities are areas, averaged over directions and for a mole of the formula as it's written. A relative one has the largest as 100, and is null where symmetry forbids the line. Brackets give the direction of the field that is absorbed. Only the main shares of the kinetic energy are given.", "The remaining notes are on the crystal's structure and ground state.", "The gap of an oxide of Zn, Cd, In or tetravalent Sn in r²SCAN is often half the real one."], "caution": "Some of these results are doubtful; see the notes after them.", "values": {"infrared_active_lines": 2, "strongest_line_cm-1": null}, "structure": {"cell": {"a": 3.866, "c": 4.733}, "sites": [["Cd", "2c", "1/3", "2/3", 0.25], ["O", "2d", "1/3", "2/3", 0.75]], "relaxed_in": "r²SCAN", "starting_structure": "a calculated one from the Open Quantum Materials Database"}, "ground_state": {"method": "r²SCAN", "program": "dft", "energy_above_hull_meV_per_atom": 48, "magnetic_order": "none"}, "notes_on_the_results": {"notes": ["In r²SCAN the gap is only 0.17 eV, under the 0.3 eV that we ask of an infrared spectrum. So the spectrum's numbers are only as calculated, and none but the number of lines counts as a value.", "By symmetry, the optical modes are 2E2g, seen in Raman spectra alone; A2u + E1u, seen in infrared spectra alone; and 2B1g, seen in neither.", "The Born charges, as means over directions and each element's atoms, are 2.31 for Cd and −2.31 for O.", "The remaining notes are on the crystal's structure and ground state.", "The crystal lies 48 meV per atom above another structure of this formula, a measured one (COD 9006671) in space group Fm-3m."]}, "run_times": {"this_property": ["r²SCAN DFPT Γ-point phonons, permittivity and Born charges with their ground state (4 atoms, 800 k-points, further k-points of its own for the field's response): 28 s on 16 vCPUs (AMD EPYC)."]}}